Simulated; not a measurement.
{"formula": "Pd2Ge", "space_group": "P-62m", "property": "relaxed structure and ground state", "method": {"name": "PBEsol", "program": "VASP 6.6.1", "in_general": "The crystal is relaxed with density functional theory in VASP, a plane-wave PAW code, using PBEsol, a GGA functional, with spin. DFT starts from a learned potential's guess (PET-MAD or PET-OMat) where that lies near the starting structure, and from the starting structure too where the guess goes far. A few collinear magnetic orders are tried wherever a moment survives, and the relaxation keeps the starting symmetry unless such an order lowers it. All this is at 0 K, for perfectly ordered crystals, without zero-point energy, spin–orbit coupling, a Hubbard U or long-range dispersion forces. VASP gives the energies, forces and stresses, and our own optimiser moves the atoms and the cell, with the stress corrected for the finite cutoff."}, "structure": {"cell": {"a": 6.718, "c": 3.388}, "sites": [["Pd", "3f", 0.3898, 0, 0], ["Pd", "3g", 0.7288, 0, 0.5], ["Ge", "1a", 0, 0, 0], ["Ge", "2d", "1/3", "2/3", 0.5]], "relaxed_in": "PBEsol", "starting_structure": "a calculated one from the Materials Project", "before_relaxation": {"space_group": "P-62m", "cell": {"a": 6.693, "c": 3.498}, "sites": [["Pd", "3f", 0.3936, 0, 0], ["Pd", "3g", 0.7334, 0, 0.5], ["Ge", "1a", 0, 0, 0], ["Ge", "2d", "1/3", "2/3", 0.5]]}}, "values": {"volume_Å3_per_atom": 14.71, "density_g_per_cm3": 10.74, "formation_energy_eV_per_atom": -0.583, "band_gap_eV": 0.0, "magnetic_order": "none"}, "notes_on_the_results": {"notes": ["Relaxed Pd₂Ge: space group P-62m, 9 atoms in the primitive cell, 14.71 Å³ per atom, 10.74 g/cm³", "Neighbours: Pd1 has 5 Ge (1 at 2.62 and 4 at 2.68 Å) and 6 Pd (2 at 2.84 and 4 at 2.88 Å). Pd2 has 4 Ge (2 at 2.47 and 2 at 2.49 Å) and 6 Pd (2 at 2.84 and 4 at 2.88 Å). Ge1 has 9 Pd (6 at 2.49 and 3 at 2.62 Å) [tricapped trigonal prism]. Ge2 has 9 Pd (3 at 2.47 and 6 at 2.68 Å). The shortest Ge–Ge distance is 3.39 Å.", "Formation energy: −0.583 eV per atom, from fcc Pd (space group Fm-3m, ferromagnetic in PBEsol, unlike the real metal) and Ge (space group Fd-3m).", "Magnetism: no moments. No lower state came from starting with parallel spins.", "Band gap (PBEsol): none, so it is a metal. Its electrons could fill whole bands, but these overlap the next by at least 1.86 eV. The density of states at the Fermi level, averaged over about 0.1 eV, is 0.21 per eV per atom."]}, "run_times": {"this_calculation": ["VASP, PBEsol single point, 4 runs (9 atoms): from 35 s (45 k-points, spin-polarised, light settings) to 87 s (432 k-points) on 16 vCPUs, summing to 3.6 min.", "The learned potential PET-OMat, finite-difference Hessian to precondition DFT's relaxation, 2 runs (9 atoms): 9 to 15 s each on 4 vCPUs (AMD EPYC).", "VASP, PBEsol relaxation, 2 runs (9 atoms): 2.2 min (225 k-points, 4 steps) and 3.4 min (432 k-points, 3 steps) on 16 vCPUs.", "VASP, PBEsol single point with band energies (9 atoms, 432 k-points, bands at 98 k-points): 2.2 min on 16 vCPUs (AMD EPYC).", "Together these used 3.1 vCPU-hours."]}}